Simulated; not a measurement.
{"series": "The residual resistivity of amorphous W–Si–N with W:Si about 2:3", "what_changes": "the share of N", "about": "These values are gathered from the members' own records, and the series may have further members that aren't given here. A pair of members is compared in the methods that have both. The methods disagree on it if two put it in opposite orders, each by more than any stated margin, and it's otherwise too close to tell if one is within that margin. Signs are counted likewise. A percentage is null where the mean size is within the margin. Agreement between methods doesn't show that they're right.", "quantities": [{"quantity": "the residual resistivity, in µΩ·cm", "methods_and_checks": ["The Kubo–Greenwood formula on plane-wave DFT in VASP, with our own extrapolation from an added scattering rate η to none, in three glasses of about 140 atoms that a learned potential quenched, with their atoms at rest after relaxations by a learned potential and then PBEsol. The cells' scatter leaves a value unsure by several per cent or more, in all the methods alike, so close members' order is unsure. We haven't tested the size of the glass's cell, or the speed of its quench. This method missed its lab check on glasses. r²SCAN (or PBEsol, for one with moments) was off by a factor of 1.5 on average, where our limit for passing is 1.35, against the measured resistivities of 14 amorphous alloys of transition metals with Si, Al or N. It was too low for 12 of them, and sevenfold too low for the richest in Si. It also put two of Ti with Si in the wrong order, among three pairs that differ only in composition. All were of two elements, only one had N, and none had Cu, Ru, Rh, Ir, B, C, O or two transition metals."], "members": [{"member": "10.0 at.% N", "note": "Above about 300 µΩ·cm, localisation and the functionals' too small gaps matter, so the true value may be far higher. In our lab check, glasses with 65% of Si or more came out too low, by up to sevenfold. Its Si atoms have on average 0.3 N within 2.2 Å. So fast a quench keeps much of the melt's chemical order, and a real film may have more such bonds, and another resistivity.", "r²SCAN": 307.0, "PBEsol": 281.0, "LDA": 279.0}, {"member": "25.0 at.% N", "note": "Above about 300 µΩ·cm, localisation and the functionals' too small gaps matter, so the true value may be far higher. In our lab check, glasses with 65% of Si or more came out too low, by up to sevenfold. Its Si atoms have on average 1.1 N within 2.2 Å. So fast a quench keeps much of the melt's chemical order, and a real film may have more such bonds, and another resistivity. A relaxation stopped early, with forces of up to 0.33 eV/Å and pressures of up to 0.1 GPa.", "r²SCAN": 416.0, "PBEsol": 382.0, "LDA": 380.0}], "agreement": {"margin": 10.0, "all methods": {"on_each_member's_sign": {"agree": 2, "disagree": 0}, "on_each_pair's_order": {"agree": 1, "disagree": 0}}, "PBEsol against r²SCAN": {"on_each_member's_sign": {"agree": 2, "disagree": 0}, "on_each_pair's_order": {"agree": 1, "disagree": 0}, "mean_difference": -30.0, "mean_absolute_difference_as_percent_of_the_mean_size": 8.3, "mean_absolute_difference_in_changes_between_members_as_percent_of_their_mean_size": 7.3}, "LDA against r²SCAN": {"on_each_member's_sign": {"agree": 2, "disagree": 0}, "on_each_pair's_order": {"agree": 1, "disagree": 0}, "mean_difference": -32.0, "mean_absolute_difference_as_percent_of_the_mean_size": 8.9, "mean_absolute_difference_in_changes_between_members_as_percent_of_their_mean_size": 7.3}}}]}